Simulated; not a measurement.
{"formula": "Rb2PoAt6", "space_group": "I4/m", "property": "relaxed structure and formation energy", "method": {"name": "r²SCAN+rVV10", "program": "our DFT code", "known_error": "On compounds with a large volume per atom in our tests, it missed measured formation enthalpies by 0.06 eV per atom and volumes by 1.7% on average."}, "notes": ["A learned potential took the relaxation's first steps, and DFT finished it. No distortion of lower symmetry was looked for, except any that an order of spins or orbitals brings, so the crystal may be unstable against one.", "The values with spin–orbit coupling rest on a further run, with no atom moved. All the others leave it out. In our tests on six compounds, our DFT code and VASP differed by 0.01 eV per atom on average in the coupling's effect on the formation energy.", "The hull is built from a list of measured and predicted phases of these elements, in the same method. Most of those were relaxed by a learned potential and then loosely by DFT, which in a few left the potential's cell as it was.", "The density takes Po's mass number as 209.", "A label such as At1 counts that element's sites, in the structure's order.", "Nearly all the compounds of At and Po from which the hull is built are copies of like elements' compounds, so a missing competing phase is likelier than usual.", "Spin–orbit coupling, left out unless a result names it, is strong in At. In our r²SCAN tests it raised four astatides' formation energies by 0.2 eV per At atom, lowered KAtF₄'s by as much, and narrowed the astatides' gaps by up to 0.9 eV.", "Its two gaps alone don't show whether spin–orbit coupling has inverted the bands.", "Without spin–orbit coupling, the gap in r²SCAN+rVV10 of a compound of Pb, Bi or Po can be far wider than the real one, as it is in PbTe and Bi₂Te₃.", "With spin–orbit coupling a gap in r²SCAN+rVV10 is usually too narrow, unless the bands are inverted, so it needn't be nearer the real one than the gap without."], "caution": "Some of these results are doubtful; see the notes after them.", "structure": {"cell": {"a": 8.139, "c": 12.671}, "sites": [["Rb", "4d", 0, 0.5, 0.25], ["Po", "2a", 0, 0, 0], ["At", "4e", 0, 0, 0.2458], ["At", "8h", 0.2053, 0.3222, 0]], "relaxed_in": "r²SCAN+rVV10", "before_relaxation": {"source": "a guess, made by putting other elements into another crystal's structure, with its cell estimated from like compounds, by learned potentials and a fit to DFT's volumes", "space_group": "I4/m", "cell": {"a": 8.398, "c": 12.55}, "sites": [["Rb", "4d", 0, 0.5, 0.25], ["Po", "2a", 0, 0, 0], ["At", "4e", 0, 0, 0.248], ["At", "8h", 0.2203, 0.2962, 0]]}}, "values": {"formation_energy_eV_per_atom": -0.777, "energy_above_hull_meV_per_atom": 0, "band_gap_eV": 1.52, "gap_is_direct": false, "least_direct_gap_eV": 1.61, "density_g_per_cm3": 6.49, "volume_Å3_per_atom": 46.64, "magnetic_order": "none", "formation_energy_with_spin_orbit_eV_per_atom": -0.67, "band_gap_with_spin_orbit_eV": 0.43, "least_direct_gap_with_spin_orbit_eV": 0.46, "dimensions_of_bonding": 3, "is_polar": false, "nearest_neighbours_Å": {"Po–At": 3.11, "Rb–At": 3.86}, "neighbours": {"Rb": "8 At (4 at 3.86 and 4 at 4.07 Å) [4 more At at 4.76 Å]", "Po": "6 At at 3.11 Å [PoAt₆ octahedron]", "At1": "1 Po at 3.11 Å and 4 Rb at 4.07 Å", "At2": "1 Po at 3.11 Å and 2 Rb at 3.86 Å"}, "lowest_mixture_of_other_formulas": [{"formula": "PoAt4", "space_group": "C2/c", "share_of_atoms": 0.556, "formation_energy_eV_per_atom": -0.103, "structure_is_by_analogy": true}, {"formula": "RbAt", "space_group": "Pm-3m", "share_of_atoms": 0.444, "formation_energy_eV_per_atom": -1.516, "structure_is_by_analogy": true}], "energy_above_that_mixture_meV_per_atom": -47}, "notes_on_the_results": {"notes": ["The formation energy is relative to bcc Rb, simple cubic Po and solid At₂ (a calculated form, as the solid has never been made).", "Another structure of this formula, one built by analogy with a form of Rb₂ThI₆, in space group P2_1/c, lies 1 meV per atom below the crystal, which counts as a tie, and its volume is about 3% larger.", "Polonium and astatine have no stable isotopes, so this crystal is radioactive.", "No moments survive from a start with parallel spins.", "The band gap is indirect, from a point near k = (0.11, 0.16, 1) to the zone-boundary point k = (0.5, 0, 0.5). The least direct gap lies at the zone-boundary point k = (0.5, 0, 0.5). Here k is in the reciprocal axes of the conventional cell."]}, "run_times": {"relaxation_and_ground_state": ["The learned potential PET-MAD, first guess at the structure, which DFT may not use (9 atoms): 14 s on 4 vCPUs (AMD EPYC).", "Our DFT code, r²SCAN+rVV10 single point, 2 runs (9 atoms): 26 s (16 k-points) and 62 s (3×3×3 k-mesh, spin-polarised) on 4 vCPUs (Intel Xeon).", "Our DFT code, r²SCAN+rVV10 relaxation, unconverged (9 atoms, 3×3×3 k-mesh, 30 steps): 37 min on 4 vCPUs (Intel Xeon).", "Our DFT code, r²SCAN+rVV10 relaxation (9 atoms, 3×3×3 k-mesh, 2 steps): 2.5 min on 4 vCPUs (Intel Xeon).", "Our DFT code, r²SCAN+rVV10 relaxation (9 atoms, 5×5×5 k-mesh, 3 steps): 33 s on 16 vCPUs (Intel Xeon).", "Our DFT code, r²SCAN+rVV10 single point with band energies, 2 runs (9 atoms, 3×3×3 k-mesh): 15 s (bands at 38 k-points) and 18 s (bands at 44 k-points) on 16 vCPUs (Intel Xeon).", "Our DFT code, r²SCAN+rVV10 single point with band energies (9 atoms, 3×3×3 k-mesh, bands at 15 k-points): 40 s on 4 vCPUs (Intel Xeon).", "Our DFT code, r²SCAN+rVV10+SOC single point with band energies, 2 runs (9 atoms, 16 k-points): 65 s (bands at 9 k-points) and 12 min (with a search for the band edges over many further k-points) on 16 vCPUs (Intel Xeon).", "Together these used 6.5 vCPU-hours."]}}